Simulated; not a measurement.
{"formula": "Zr2AuP", "space_group": "R-3m", "property": "plasma frequency and Fermi velocity", "method": {"name": "r²SCAN", "program": "The DFT code and BoltzTraP2 26.3.1", "known_error": "In our tests on 28 metals, its plasma frequencies missed the measured ones by 13% in the median and were mostly too high, most of all in the magnets Fe and FeSn, at 1.7 and 2.6 times the measured."}, "notes": ["BoltzTraP2 interpolated the bands from 2128 irreducible k-points. The sums over the Fermi surface are at 300 K, without spin–orbit coupling. The plasma frequency is Drude's, unscreened. All electrons are taken to have one mean free path λ, which isn't calculated. Correlations that make electrons heavier are left out."], "values": {"plasma_frequency_eV": 2.94, "rms_fermi_velocity_1e5_m_per_s": 4.06, "resistivity_times_mean_free_path_1e-16_ohm_m2": 24.3, "lowest_plasma_frequency_eV": 2.82, "highest_plasma_frequency_eV": 2.99, "resistivity_times_mean_free_path_along_best_axis_1e-16_ohm_m2": 24.2, "resistivity_times_mean_free_path_along_worst_axis_1e-16_ohm_m2": 24.5}, "structure": {"cell": {"a": 3.653, "c": 20.812}, "sites": [["Zr", "6c", 0, 0, 0.2379], ["Au", "3a", 0, 0, 0], ["P", "3b", 0, 0, 0.5]], "relaxed_in": "r²SCAN", "starting_structure": "a calculated one from the Alexandria database"}, "ground_state": {"method": "r²SCAN", "program": "dft", "energy_above_hull_meV_per_atom": 83, "magnetic_order": "none"}, "notes_on_the_results": {"notes": ["The plasma frequency is 2.99 eV in the ab plane and 2.82 along c, with a root mean square of 2.94. On their own k-mesh, these sums have 0.40 states per eV and atom at the Fermi level.", "The resistivity times λ is 24.2 × 10⁻¹⁶ Ω m² in the ab plane and 24.5 along c, with a harmonic mean of 24.3."]}, "run_times": {"this_property": ["r²SCAN single point with band energies, 5 runs (4 atoms, 578 k-points): from 10 s (bands at 132 k-points) to 18 s (bands at 320 k-points) on 4 vCPUs (Intel Xeon), summing to 72 s.", "r²SCAN single point with band energies, 2 runs (4 atoms, 578 k-points): 15 s (bands at 728 k-points) and 18 s (bands at 2,128 k-points) on 16 vCPUs (Intel Xeon).", "BoltzTraP2, band interpolation and Boltzmann transport, 4 runs (4 atoms, 3 bands): from 5 s (132 irreducible k-points) to 28 s (2,128 irreducible k-points) on 4 vCPUs (AMD EPYC), summing to 43 s.", "Together these used 16 vCPU-minutes."]}}